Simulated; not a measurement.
{"formula": "K2Si2O5", "space_group": "Cc", "property": "relaxed structure and ground state", "method": {"name": "revPBE+D3", "program": "dft", "in_general": "The crystal is relaxed with density functional theory in a plane-wave PAW code, using revPBE+D3, with spin. That is revPBE, a GGA functional, with the D3(BJ) correction for dispersion forces. DFT starts from a learned potential's guess (PET-MAD or PET-OMat) where that lies near the starting structure, and from the starting structure too where the guess goes far. A few collinear magnetic orders are tried wherever a moment survives, and the relaxation keeps the starting symmetry unless such an order lowers it. All this is at 0 K, for perfectly ordered crystals, without zero-point energy, spin–orbit coupling or a Hubbard U."}, "values": {"volume_Å3_per_atom": 15.33, "density_g_per_cm3": 2.58, "formation_energy_eV_per_atom": -2.511, "band_gap_eV": 4.67, "least_direct_gap_eV": 4.67, "magnetic_order": "none"}, "structure": {"cell": {"a": 16.197, "b": 11.372, "c": 9.931, "beta": 115.13}, "sites": [["K", "4a", 0, 0.0128, 0], ["K", "4a", 0.0072, 0.2457, 0.7645], ["K", "4a", 0.0419, 0.4837, 0.9663], ["K", "4a", 0.1499, 0.2304, 0.6084], ["K", "4a", 0.2878, 0.2378, 0.009], ["K", "4a", 0.3501, 0.2421, 0.4187], ["Si", "4a", 0.0958, 0.2674, 0.2221], ["Si", "4a", 0.187, 0.0201, 0.3638], ["Si", "4a", 0.2107, 0.4902, 0.8132], ["Si", "4a", 0.3146, 0.02, 0.7057], ["Si", "4a", 0.3336, 0.4819, 0.6542], ["Si", "4a", 0.4334, 0.2502, 0.8069], ["O", "4a", 0.0311, 0.3024, 0.3102], ["O", "4a", 0.0377, 0.2414, 0.0515], ["O", "4a", 0.1054, 0.0648, 0.7731], ["O", "4a", 0.1431, 0.3957, 0.8276], ["O", "4a", 0.1656, 0.3801, 0.248], ["O", "4a", 0.1671, 0.1632, 0.3267], ["O", "4a", 0.219, 0.0118, 0.5478], ["O", "4a", 0.2461, 0.4368, 0.6885], ["O", "4a", 0.2808, 0.0143, 0.8427], ["O", "4a", 0.3011, 0.4812, 0.4709], ["O", "4a", 0.3497, 0.1582, 0.704], ["O", "4a", 0.3717, 0.396, 0.2307], ["O", "4a", 0.3871, 0.0799, 0.2289], ["O", "4a", 0.4101, 0.3729, 0.7064], ["O", "4a", 0.4468, 0.2672, 0.9727]], "relaxed_in": "revPBE+D3", "starting_structure": "a measured one from the Crystallography Open Database", "before_relaxation": {"space_group": "Cc", "cell": {"a": 16.322, "b": 11.243, "c": 9.919, "beta": 115.97}, "sites": [["K", "4a", 0, 0.0149, 0], ["K", "4a", 0.0161, 0.2396, 0.7638], ["K", "4a", 0.0547, 0.4792, 0.95], ["K", "4a", 0.1553, 0.2254, 0.6055], ["K", "4a", 0.3037, 0.2333, 0.0013], ["K", "4a", 0.3578, 0.2432, 0.4129], ["Si", "4a", 0.1009, 0.27, 0.2184], ["Si", "4a", 0.1951, 0.0246, 0.3571], ["Si", "4a", 0.2157, 0.486, 0.8062], ["Si", "4a", 0.3231, 0.0186, 0.7031], ["Si", "4a", 0.3374, 0.4822, 0.6475], ["Si", "4a", 0.4413, 0.2522, 0.8048], ["O", "4a", 0.0373, 0.2969, 0.3052], ["O", "4a", 0.0428, 0.2431, 0.0485], ["O", "4a", 0.1147, 0.0592, 0.7687], ["O", "4a", 0.1551, 0.384, 0.8209], ["O", "4a", 0.1637, 0.3885, 0.2445], ["O", "4a", 0.1739, 0.1672, 0.3204], ["O", "4a", 0.2318, 0.0157, 0.5409], ["O", "4a", 0.2513, 0.4411, 0.6821], ["O", "4a", 0.2847, 0.0087, 0.8315], ["O", "4a", 0.3049, 0.4824, 0.4651], ["O", "4a", 0.3608, 0.1557, 0.713], ["O", "4a", 0.3781, 0.3965, 0.2247], ["O", "4a", 0.3949, 0.0816, 0.2278], ["O", "4a", 0.411, 0.3718, 0.6987], ["O", "4a", 0.4587, 0.2742, 0.9705]]}}, "measured": ["Measured at 150 K: a = 16.322 Å, b = 11.243 Å, c = 9.919 Å and β = 115.97° (Acta Crystallographica B, 1998; COD 2003026). The relaxed volume is 1.2% larger. In the measured cell, the relaxed fractional coordinates put every atom within 0.19 Å of its measured place."], "notes_on_the_results": {"notes": ["Relaxed K₂Si₂O₅: space group Cc, 54 atoms in the primitive cell, 15.33 Å³ per atom, 2.58 g/cm³", "Neighbours: K1 has 9 O at 2.67 to 3.41 Å and 2 Si at 3.36 and 3.46 Å [1 more O at 3.65 Å]. K2 has 6 O at 2.58 to 2.69 Å [KO₆ octahedron, angles 84 to 100°]. K3 has 9 O at 2.71 to 3.68 Å, 1 K at 3.27 Å and 4 Si at 3.37 to 3.52 Å [2 more O at 3.85 to 3.89 Å]. K4 has 8 O at 2.74 to 3.07 Å [1 more O at 3.43 Å]. K5 has 8 O at 2.72 to 3.49 Å, 4 Si (1 at 3.37, 1 at 3.39 and 2 at 3.45 Å) and 1 K at 3.38 Å [2 more O at 3.69 to 3.73 Å]. K6 has 9 O at 2.69 to 3.16 Å [1 more O at 3.78 Å]. Si1, Si2, Si3, Si4, Si5 and Si6 have 4 O at 1.57 to 1.68 Å [SiO₄ tetrahedron, angles 101 to 118°]. O1, O5, O6, O9 and O11 have 2 Si at 1.65 to 1.68 Å (134 to 156° apart) and 2 K at 2.85 to 3.16 Å. O2, O12 and O13 have 1 Si at 1.58 Å and 4 K at 2.63 to 2.89 Å. O3 has 1 Si at 1.57 Å and 5 K (3 at 2.58 to 2.78 and 2 at 3.41 to 3.49 Å). O4 and O15 have 1 Si at 1.58 Å and 5 K (4 at 2.64 to 2.98 and 1 at 3.53 to 3.58 Å). O7, O10 and O14 have 2 Si at 1.66 to 1.68 Å (139 to 141° apart) and 3 K at 2.89 to 3.38 Å. O8 has 2 Si at 1.67 and 1.68 Å (128° apart) and 2 K at 2.74 and 3.23 Å. The shortest Si–Si distance is 3.02 Å.", "Formation energy: −2.511 eV per atom, from bcc K (space group Im-3m), Si (space group Fd-3m) and O₂ molecules.", "Magnetism: no moments survive from a start with parallel spins.", "Band gap (revPBE+D3): 4.67 eV, direct, at Γ."]}, "run_times": {"this_calculation": ["The learned potential PET-MAD, first guess at the structure, which DFT may not use (54 atoms): 21 s on 4 vCPUs (AMD EPYC).", "revPBE+D3 single point, 2 runs (54 atoms): 21 s (12 k-points, spin-polarised) and 72 s (48 k-points) on 16 vCPUs (Intel Xeon).", "revPBE+D3 relaxation (54 atoms, 12 k-points, 7 steps): 27 s on 16 vCPUs (AMD EPYC).", "revPBE+D3 single point with band energies, 2 runs (54 atoms, 12 k-points): 19 s (bands at 5 k-points) and 3.6 min (bands at 53 k-points) on 16 vCPUs.", "s-dftd3, D3 dispersion energies at several volumes (54 atoms): 1 s on 4 vCPUs (AMD EPYC).", "Together these used 96 vCPU-minutes."]}}